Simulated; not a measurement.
{"formula": "Ca2MnIr3", "space_group": "R-3m", "property": "magnetic ground state among collinear orders", "method": {"name": "r²SCAN", "program": "our DFT code", "known_error": "On metals of V to Ni other than oxides and halides in our tests, it told rightly whether a magnet has a net moment or is an antiferromagnet in 82 of 96, made strong magnets' net moments 14% too large on average, and gave moments to 13 of 22 that have no magnetic order. Its competing phases and elements may have used any of our builds. Put on one zero, their energies agreed within 0.13 meV per atom in nine of ten, but about one magnetic run in fifty ended in another state."}, "notes": ["The moments are spins alone, and a site's is that within a sphere whose radius is about 0.4 of its atom's shortest bond.", "The values with spin–orbit coupling rest on a further run, with no atom moved and the spins started along c. All the others leave it out.", "Plain r²SCAN's moments in the antiferromagnetic metals that we tested were about right where the measured ones are large, but 1 to 2 μB too high where those are about 2 μB or less. Plain r²SCAN also gives moments, small or large, to many metals that have no magnetic order."], "caution": "Some of these results are doubtful; see the notes after them.", "values": {"magnetic_order": "antiferromagnetic", "kind_of_order_is_decided_in_this_method": true, "net_moment_μB_per_formula_unit": 0.0, "site_moments_μB": {"Mn": [3.61, -3.61]}, "with_spin_orbit": {"sizes_of_spin_moments_μB": {"Mn": 3.6}}, "without_it_on_the_same_k_points": {"sizes_of_spin_moments_μB": {"Mn": 3.61}}, "list_of_orders": [{"order": "spins opposed in half of the Mn–Mn pairs at 5.24 Å and 2/3 at 5.42 Å", "energy_meV_per_magnetic_atom": -26}, {"order": "spins opposed in all of the Mn–Mn pairs at 5.24 Å and none at 5.42 Å", "energy_meV_per_magnetic_atom": -24}, {"order": "the ground state's order (spins opposed in 2/3 of the Mn–Mn pairs at 5.24 Å and 2/3 at 5.42 Å)", "energy_meV_per_magnetic_atom": -23}, {"order": "spins opposed in 5/6 of the Mn–Mn pairs at 5.24 Å and 1/3 at 5.42 Å", "energy_meV_per_magnetic_atom": -19.4}, {"order": "parallel spins", "energy_meV_per_magnetic_atom": 0}]}, "structure": {"cell": {"a": 5.446, "c": 12.493}, "sites": [["Ca", "6c", 0, 0, 0.3769], ["Mn", "3a", 0, 0, 0], ["Ir", "9d", 0.5, 0, 0.5]], "relaxed_in": "r²SCAN", "starting_structure": "a calculated one from the Alexandria database"}, "ground_state": {"method": "r²SCAN", "program": "our DFT code", "energy_above_hull_meV_per_atom": 0}, "repeats": [{"of": "relaxation and ground state", "report": ["VASP relaxed Ca₂MnIr₃ again in r²SCAN, from our DFT code's structure but with its own starting spins, with VASP's own PAW files and energies of the elements. Our DFT code's values are in brackets.", "It has space group R-3m, with a = 5.440 Å (5.446 Å), c = 12.506 Å (12.493 Å), and no atom shifted by more than 0.002 Å within the cell.", "Formation energy: −0.504 eV per atom (−0.498).", "Volume: 17.81 Å³ per atom (17.83).", "Gap: 0.00 eV (0.00).", "Net moment: 0.00 μB per formula unit (0.00).", "Largest site moment: 3.61 μB (3.61).", "Magnetism: antiferromagnetic, with no net moment. Spins are opposed in half of the Mn–Mn pairs at 5.22 Å and in 2/3 at 5.44 Å. The moments within atomic spheres, whose radii are about 0.4 of each atom's shortest bond and so grow with it, are Mn ±3.61; Ir ±0.07 and 0.00 μB.", "This is the lowest state found from seven collinear starts. On the structure relaxed from parallel spins, rougher runs with fewer k-points give the states these energies in meV per Mn, by the share of Mn–Mn pairs that are opposed: all at 5.25 Å and none at 5.42 Å, −26; this order (half at 5.25 Å and 2/3 at 5.42 Å), −25; 2/3 at 5.25 Å and 2/3 at 5.42 Å, −25; 5/6 at 5.25 Å and 1/3 at 5.42 Å, −17.3; parallel, 0. With each relaxed and with the full k-points, this state lies 33 meV per Mn below parallel spins. The order that is lowest in the list ends 5.3 meV per Mn above this one. The list leaves out further states, from −15.4 up.", "This order shifts atoms by up to 0.02 Å, which is averaged out in the structure above."], "run_times": {"this_calculation": ["VASP, r²SCAN single point, 5 runs (6 atoms, spin-polarised, light settings): from 2.4 min (50 k-points) to 7.7 min (8×8×8 k-mesh) on 4 vCPUs (AMD EPYC), summing to 23 min.", "VASP, r²SCAN single point, 9 runs (spin-polarised): from 4.8 min (6 atoms, 448 k-points) to 50 min (24 atoms, 128 k-points, light settings) on 16 vCPUs, summing to 3.6 h.", "VASP, r²SCAN single point, 3 runs (24 atoms, 128 k-points, spin-polarised): 37 to 58 min each on 32 vCPUs (AMD EPYC), summing to 2.4 h.", "The learned potential PET-OMat, finite-difference Hessian to precondition DFT's relaxation, 8 runs: from 9 s (6 atoms) to 17 s (24 atoms) on 4 vCPUs, summing to 1.7 min.", "VASP, r²SCAN relaxation, 3 runs (spin-polarised): from 8.0 min (6 atoms, 6×6×6 k-mesh, 3 steps) to 13 min (12 atoms, 108 k-points, 3 steps) on 16 vCPUs (AMD EPYC), summing to 33 min.", "VASP, r²SCAN relaxation, 5 runs (24 atoms, spin-polarised): from 32 min (48 k-points, 3 steps) to 93 min (128 k-points, 2 steps) on 32 vCPUs, summing to 5.1 h.", "VASP, r²SCAN single point with band energies (24 atoms, 128 k-points, bands at 102 k-points, spin-polarised): 99 min on 32 vCPUs (AMD EPYC).", "Together these used 362 vCPU-hours."]}}], "notes_on_the_results": {"notes": ["By their coarse meshes of k-points, the list's energies can be several meV off.", "Spins are opposed in 2/3 of the Mn–Mn pairs at 5.22 Å and in 2/3 at 5.45 Å. The spins form alternating (012) layers, 3.8 Å apart.", "This is the lowest state found from seven collinear starts. The list's distances and energies, per Mn, are from rougher runs with fewer k-points, on the structure relaxed from parallel spins. With the two compared states relaxed and with the full k-points, this state lies 38 meV per Mn below parallel spins. The order that is lowest in the list ends 1.4 meV per Mn above this one. The list leaves out further states, from −15.3 up.", "In its magnetic order, a distortion strains the crystal by up to 0.3%, which is averaged out in the structure that is given."]}}